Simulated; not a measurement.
{"material": "amorphous WO₃", "defect": "N in place of O", "method": "These results are calculated by density functional theory, in the hybrid HSE06 unless a key names another functional. The film is modelled by 6 periodic cells, with no surface, which were chosen from 7 for a low energy and a wide gap. First the learned potential PET-MAD-S 1.6 quenched them from the melt at about 70 K/ps, with springs to keep hot anions from pairing. r²SCAN then aged each by keeping whichever of over 100 local disturbances lowered it, and r²SCAN+rVV10 relaxed it to zero stress. Plain r²SCAN then relaxed its atoms once more. Each site is a random O atom of a cell. The film only relaxes about the defect, and isn't melted or annealed with it, so an impurity that was there during growth may be bonded otherwise. Our plane-wave PAW DFT code relaxed each charge at fixed volume and spin, first in r²SCAN (500 eV) from distorted starts and from the neighbouring charges' structures, and then in HSE06 (450 eV) from the best of those, at Γ. Spin–orbit coupling and zero-point motion are left out. Charged cells have Kumagai and Oba's correction, and vertical levels that of Gake et al., both in our own code, with the film's dielectric constants from perturbation theory in r²SCAN, at Γ in one to three of its cells.", "known_error": "In our tests, mostly on vacancies, H and main-group guests in oxides and nitrides, a site's thermodynamic level in HSE06 moved by 0.05 eV in VASP at the same structures (root mean square), by 0.2 in a cell four times as large, and by 0.2 with 60% more starts, which moved a mean of six sites by 0.1. Most hardly moved, and a few by 1 eV or more. Those starts moved HSE06's vertical levels by 0.4 eV, and formation energies in both HSE06 and r²SCAN by 0.2, apart from two sites in Si₃N₄. Where we compared them, HSE06's gaps of such cells lay from about 1.5 eV under measured ones (SiO₂ and AlN) to about 1 over (Nb₂O₅), so whether a level near an edge is in a real film's gap isn't settled.", "check_against_measurements": "In HSE06, eleven vertical levels in amorphous oxides were 0.9 eV from measured absorption, photoemission and detrapping energies (root mean square), which misses our bar of 0.6, though an absorption also has the attraction that these leave out. The error in a change was 1.2 eV, against 2.1 for predicting none. HSE06's thermodynamic levels in two silicate glasses failed against redox potentials in melts: under 80% of pairs were in order, and changes were worse than predicting none. A melt compensates each charge and these cells don't, and the errors follow the defect's charge, by about 1 eV for each unit.", "definitions": "A level is the Fermi level at which two relaxed charges are equal in energy, whatever barrier lies between them. A vertical level keeps the atoms of its first charge, and has no attraction between electron and hole. Each method's edges are its own highest filled and lowest empty levels of the same cell with nothing added. They can be tail states, and they and the film's own traps can lie on the miscoordinated atoms that a fast quench leaves. U is the level at which a charge gains an electron less that at which it loses one. It is given only at sites where every carrier is on or beside the defect, so its mean needn't be the difference of the mean levels. A carrier counts as spread if under about half of it lies in a sphere of 15 atoms' volume. So small a cell can't hold a shallow, hydrogen-like state. A state with no unpaired electron is spin-restricted. Each method has its own state of each charge, which is the lowest that it found, except that one with a spread carrier has to be 0.7 eV lower to count, and one with a carrier trapped elsewhere 0.5 eV. Charges that weren't tried can be lower, as the film itself can trap further carriers. A bond is any contact within 0.45 Å of the covalent radii's sum that no third atom bridges at over 80°. Formation energies have the Fermi level at the method's own valence edge, and exchange atoms with N₂ molecules and O₂ molecules. They leave out what the glass itself gained, where undoing the defect shows a gain. An atom's spin or share is that in its Voronoi cell.", "charges_tried": ["+1", "0", "−1"], "site": "2 of 6", "place_angstrom": [6.7, 0.85, 7.59], "bonds_of_the_O_that_was_there_in_r2scan": "W at 1.86, W at 1.95 Å", "the_host_cells_atoms_by_number_of_bonds_in_r2scan": {"O": {"1": 19, "2": 58, "3": 4}, "W": {"5": 15, "6": 12}}, "structure_before_relaxing_made_from_the_r2scan_host": {"lattice_angstrom": [[9.794, -2.125, -1.981], [-2.135, 13.825, -0.435], [-2.049, -0.356, 15.87]], "positions_angstrom": {"O1": [0.78, 3.39, 9.56], "O2": [3.49, 8.09, 4.12], "O3": [7.04, 2.74, 9.49], "O4": [1.78, 6.83, 13.03], "O5": [-0.27, 7.88, 4.5], "O6": [2.2, 2.24, 11.39], "O7": [0.36, 8.74, 12.01], "O8": [5.17, 2.15, 13.73], "O9": [0.74, 8.05, 9.53], "O10": [2.7, 1.98, 8.86], "O11": [0.16, 4.12, 12.23], "O12": [7.6, 4.04, 3.63], "O13": [1.6, 5.73, 10.34], "O14": [3.06, 12.86, 13.17], "O15": [-3.79, 3.27, 6.78], "O16": [1.76, 8.35, 6.34], "O17": [1.14, 0.55, 2.62], "O18": [4.11, 7.85, 7.88], "O19": [4.82, 11.45, 7.98], "O20": [-0.67, 11.83, 12.25], "O21": [6.52, 8.84, 3.23], "O22": [2.65, 3.65, 4.34], "O23": [5.3, 9.58, 9.91], "O24": [6.31, 9.47, 0.43], "O25": [5.66, 7.58, 5.26], "O26": [7.62, 1.53, 2.69], "O27": [-0.51, 7.17, 7.31], "O28": [4.57, 9.78, -1.5], "O29": [6.61, 11.49, 11.21], "O30": [6.63, 1.05, 11.46], "O31": [2.16, 10.66, 11.9], "O32": [4.09, 12.03, 10.43], "O33": [2.71, 9.66, 9.32], "O34": [6.29, 10.6, 5.08], "O35": [6.04, -1.4, 5.83], "O36": [7.24, 10.96, 8.69], "O37": [0.91, 2.49, 6.71], "O38": [-0.95, 12.37, 6.04], "O39": [4.49, 6.76, 13.22], "O40": [4.12, 0.53, 11.91], "O41": [4.49, 6.75, 10.45], "O42": [-1.43, 12.28, 0.73], "O43": [1.27, 5.13, 7.83], "O44": [3.73, 10.32, 1.22], "O45": [3.11, 4.63, 12.0], "O46": [-1.84, 11.45, 8.54], "O47": [4.05, 9.77, 6.14], "O48": [-1.33, 9.64, 6.51], "O49": [4.67, 7.76, 1.75], "O50": [3.35, -2.22, 14.69], "O51": [6.8, 6.34, 3.0], "O52": [5.23, 2.81, 2.49], "O53": [-1.17, 12.67, 15.07], "O54": [3.34, 6.13, 5.99], "O55": [4.64, 10.45, 12.72], "O56": [8.07, -0.23, 9.7], "O57": [1.12, 7.19, -2.17], "O58": [-1.34, 3.92, 7.62], "O59": [4.84, 0.87, 9.53], "O60": [8.77, 12.58, -2.27], "O61": [6.22, 11.8, -0.82], "O62": [7.95, -0.48, 4.18], "O63": [2.14, -0.45, 10.26], "O64": [5.45, 3.62, 5.12], "O65": [0.21, 10.73, 9.99], "O66": [8.89, 9.77, 1.45], "O67": [9.02, -2.04, 2.27], "O68": [4.41, 5.65, 3.75], "O69": [6.64, -0.77, 1.62], "O70": [-0.5, 9.56, 14.3], "O71": [-0.48, 2.97, 0.3], "O72": [-2.44, 10.33, 10.89], "O73": [-2.66, 11.1, 14.05], "O74": [-1.06, 5.86, 9.65], "O75": [9.3, 0.35, 1.03], "O76": [1.97, 3.11, 1.66], "O77": [3.4, 3.76, 6.96], "O78": [1.06, 7.68, 15.47], "O79": [2.87, 8.23, 11.2], "O80": [6.25, 12.9, 6.28], "W81": [-1.37, 7.89, 5.78], "W82": [4.08, 8.39, 9.59], "W83": [7.8, 10.71, 0.57], "W84": [3.86, 4.46, 5.2], "W85": [0.3, 6.44, 8.84], "W86": [5.02, 11.34, 6.17], "W87": [3.14, 0.95, 10.46], "W88": [7.45, 0.43, 5.83], "W89": [0.37, 7.89, 13.74], "W90": [-0.54, 11.38, 13.96], "W91": [6.66, 1.11, 9.43], "W92": [7.64, 9.24, 4.65], "W93": [8.11, -0.36, 2.34], "W94": [3.12, 11.07, 13.69], "W95": [0.65, 2.07, 1.54], "W96": [-1.53, 11.64, 10.33], "W97": [1.44, 4.02, 11.14], "W98": [1.84, 3.31, 7.85], "W99": [6.46, 2.58, 3.63], "W100": [1.38, 9.58, 10.7], "W101": [4.5, 9.05, 0.44], "W102": [3.37, 8.0, 5.96], "W103": [5.62, 11.82, 9.71], "W104": [3.34, 6.47, 12.02], "W105": [5.26, 7.28, 3.53], "W106": [-3.26, 12.57, 14.91], "W107": [5.8, 0.74, 13.03], "N108": [6.7, 0.85, 7.59]}}, "gap_in_hse06_ev": 3.94, "gap_in_r2scan_ev": 2.89, "levels": [{"charges": "+1/0", "above_valence_edge_in_hse06_ev": 2.92, "below_conduction_edge_in_hse06_ev": 1.02, "above_valence_edge_in_r2scan_ev": 2.03}, {"charges": "0/−1", "above_valence_edge_in_hse06_ev": 1.86, "below_conduction_edge_in_hse06_ev": 2.08, "above_valence_edge_in_r2scan_ev": 1.13}, {"charges": "+1/−1", "above_valence_edge_in_hse06_ev": 2.39, "below_conduction_edge_in_hse06_ev": 1.55, "above_valence_edge_in_r2scan_ev": 1.58}], "vertical_levels": [{"from_charge": "0", "to_charge": "+1", "above_valence_edge_in_hse06_ev": 0.19, "below_conduction_edge_in_hse06_ev": 3.74}, {"from_charge": "0", "to_charge": "−1", "above_valence_edge_in_hse06_ev": 3.23, "below_conduction_edge_in_hse06_ev": 0.71}, {"from_charge": "−1", "to_charge": "0", "above_valence_edge_in_hse06_ev": 0.68, "below_conduction_edge_in_hse06_ev": 3.26}], "u_by_charge_in_hse06_ev": {"0": -1.06}, "states_in_hse06": [{"charge": "+1", "unpaired_electrons": 0, "carriers": "on or beside the defect", "lowest_of_the_charges_tried_at_fermi_levels": "below 2.39 eV", "formation_energy_in_hse06_ev": 1.77, "formation_energy_in_r2scan_ev": 2.58, "correction_included_in_hse06_ev": 0.02, "bonds_of_the_added_N": "O at 1.40, W at 1.97, W at 1.99 Å", "new_bonds_between_anions": ["O80–N108 at 1.40 Å"], "unpaired_electrons_tried_in_either_method": [0, 2], "starts": {"HSE06": 1, "r²SCAN": 11}, "largest_force_ev_per_angstrom": 0.028, "relaxed_positions_of_atoms_that_moved_over_0.15_angstrom": {"O3": [6.78, 2.58, 9.13], "O5": [-0.31, 8.04, 4.53], "O6": [2.3, 2.21, 11.26], "O11": [0.17, 3.96, 12.18], "O12": [7.55, 4.21, 3.56], "O15": [-4.03, 3.3, 6.54], "O21": [6.37, 9.02, 3.5], "O22": [2.51, 3.7, 4.23], "O24": [6.31, 9.63, 0.54], "O25": [5.44, 7.51, 5.36], "O34": [6.38, 10.86, 5.39], "O38": [-1.01, 12.53, 6.1], "O40": [4.19, 0.51, 11.76], "O47": [3.94, 9.82, 6.02], "O51": [6.75, 6.5, 3.11], "O52": [5.37, 3.05, 2.24], "O54": [3.11, 6.13, 5.87], "O56": [8.15, -0.38, 9.78], "O58": [-1.76, 4.2, 7.41], "O59": [4.87, 0.59, 9.33], "O64": [5.31, 3.63, 4.93], "O66": [8.91, 9.91, 1.52], "O67": [9.07, -1.88, 2.31], "O77": [3.32, 3.79, 6.83], "O80": [5.89, 13.25, 6.58], "W81": [-1.37, 8.03, 5.83], "W84": [3.71, 4.49, 5.09], "W86": [4.85, 11.34, 6.19], "W87": [3.21, 0.9, 10.31], "W88": [7.18, 0.6, 5.54], "W91": [6.68, 0.92, 9.37], "W92": [7.64, 9.38, 4.76], "W99": [6.43, 2.77, 3.5], "N108": [7.16, 0.4, 7.53]}}, {"charge": "0", "unpaired_electrons": 1, "carriers": "on or beside the defect", "formation_energy_in_hse06_ev": 4.69, "formation_energy_in_r2scan_ev": 4.61, "bonds_of_the_added_N": "W at 1.86, W at 2.05 Å", "atoms_with_most_spin": [{"atom": "N108", "spin": 0.81}, {"atom": "O3", "spin": 0.25, "from_the_added_atom_angstrom": 2.6, "bonds": "W at 1.69 Å"}, {"atom": "W91", "spin": -0.13, "from_the_added_atom_angstrom": 1.9, "bonds": "O at 1.69, O at 1.84, N at 1.86, O at 1.98, O at 2.09 Å"}], "unpaired_electrons_tried_in_either_method": [1], "starts": {"HSE06": 1, "r²SCAN": 11}, "largest_force_ev_per_angstrom": 0.028, "relaxed_positions_of_atoms_that_moved_over_0.15_angstrom": {"O3": [6.8, 2.74, 9.39], "O10": [2.81, 2.09, 8.96], "O41": [4.37, 6.67, 10.38], "O59": [4.78, 0.68, 9.57], "O64": [5.33, 3.6, 5.02]}}, {"charge": "−1", "unpaired_electrons": 0, "lowest_of_the_charges_tried_at_fermi_levels": "above 2.39 eV", "formation_energy_in_hse06_ev": 6.55, "formation_energy_in_r2scan_ev": 5.74, "correction_included_in_hse06_ev": 0.03, "bonds_of_the_added_N": "W at 1.82, W at 1.87 Å", "unpaired_electrons_tried_in_either_method": [0, 2], "starts": {"HSE06": 1, "r²SCAN": 9}, "largest_force_ev_per_angstrom": 0.036, "relaxed_positions_of_atoms_that_moved_over_0.15_angstrom": {"O16": [1.81, 8.44, 6.21], "O40": [4.04, 0.59, 12.03]}}]}